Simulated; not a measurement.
{"formula": "MgMn2S4", "space_group": "P2/m", "property": "relaxed structure and formation energy", "method": {"name": "r²SCAN", "program": "dft", "known_error": "On compounds other than oxides and halides in our tests, it missed measured formation enthalpies by 0.06 eV per atom and volumes by 1.6% on average. Its competing phases and elements may have used any of our builds. Put on one zero, their energies agreed within 0.13 meV per atom in nine of ten, but about one magnetic run in fifty ended in another state."}, "notes": ["The hull is built from a list of measured and predicted phases of these elements, in the same method. Most of those were relaxed by a learned potential and then loosely by DFT, which in a few left the potential's cell as it was.", "In our tests the cohesive energies of 22 transition metals missed by 0.4 eV per atom on average, and a compound carries its elements' errors in proportion.", "A label such as Mn1 counts that element's sites, in the structure's order.", "The formation energy is relative to hcp Mg, antiferromagnetic δ-Mn (lower in r²SCAN than its usual form) and orthorhombic S₈.", "Its gap is called direct or indirect in the zone of the magnetic cell, which is twice as large as the crystal's primitive cell and folds its bands.", "r²SCAN can choose the wrong magnetic order, or give one to a crystal that really has none."], "caution": "Some of these results are doubtful; see the notes after them.", "values": {"formation_energy_eV_per_atom": -1.057, "energy_above_hull_meV_per_atom": 77, "cohesive_energy_eV_per_atom": 3.91, "band_gap_eV": 0.8, "gap_is_direct": false, "least_direct_gap_eV": 0.93, "density_g_per_cm3": 3.34, "volume_Å3_per_atom": 18.63, "magnetic_order": "antiferromagnetic", "kind_of_order_is_decided_in_this_method": true, "net_moment_μB_per_formula_unit": 0.0, "dimensions_of_bonding": 3, "is_polar": false, "nearest_neighbours_Å": {"Mn–S": 2.34, "Mg–S": 2.49}, "neighbours": {"Mg": "6 S (2 at 2.49 and 4 at 2.62 Å) [MgS₆ octahedron, angles 81 to 99°]", "Mn1": "6 S (4 at 2.37 and 2 at 2.73 Å) [MnS₆ octahedron, uneven bonds]", "Mn2": "6 S (4 at 2.34 and 2 at 2.82 Å) [MnS₆ octahedron, uneven bonds, angles 86 to 94°]", "S1": "3 Mn (2 at 2.34 and 1 at 2.73 Å) and 1 Mg at 2.49 Å", "S2": "3 Mn (2 at 2.37 and 1 at 2.82 Å) and 2 Mg at 2.62 Å"}, "shortest_distances_of_other_pairs_Å": {"Mg–Mn": 3.02, "Mg–Mg": 3.4, "Mn–Mn": 3.4}, "lowest_mixture_of_other_formulas": [{"formula": "MnS2", "space_group": "P-3m1", "share_of_atoms": 0.429, "formation_energy_eV_per_atom": -0.782, "structure_is_by_analogy": true}, {"formula": "MgS", "space_group": "Fm-3m", "share_of_atoms": 0.286, "formation_energy_eV_per_atom": -1.677, "structure_is_from": "the Materials Project"}, {"formula": "MnS", "space_group": "F-43m", "share_of_atoms": 0.286, "formation_energy_eV_per_atom": -1.12, "structure_is_from": "the Materials Project"}], "energy_above_that_mixture_meV_per_atom": 77}, "structure": {"cell": {"a": 6.032, "b": 3.404, "c": 6.354, "beta": 91.73}, "sites": [["Mg", "1a", 0, 0, 0], ["Mn", "1d", 0.5, 0, 0], ["Mn", "1f", 0, 0.5, 0.5], ["S", "2m", 0.205, 0, 0.6658], ["S", "2n", 0.2886, 0.5, 0.1599]], "relaxed_in": "r²SCAN", "before_relaxation": {"source": "a calculated one from the Materials Project", "space_group": "Pm", "cell": {"a": 6.091, "b": 3.423, "c": 6.45, "beta": 92.83}, "sites": [["Mg", "1a", 0, 0, 0], ["Mn", "1a", 0.4943, 0, 0.9798], ["Mn", "1b", 0.9702, 0.5, 0.5084], ["S", "1a", 0.1863, 0, 0.6606], ["S", "1a", 0.7877, 0, 0.3214], ["S", "1b", 0.2968, 0.5, 0.1444], ["S", "1b", 0.7079, 0.5, 0.827]]}}, "notes_on_the_results": {"notes": ["DFT reaches this structure both by itself and after a learned potential has taken the relaxation's first steps. No distortion of lower symmetry was looked for, except any that an order of spins or orbitals brings, so the crystal may be unstable against one.", "The crystal's relaxation began in space group Pm with 7 atoms in the primitive cell, and ended within 0.03 Å of the higher symmetry of space group P2/m.", "Through its 6 S, Mg shares faces with 2 Mn, edges with 2 Mg and 4 Mn, and corners with 4 Mn. Through its 6 S, Mn1 shares faces with 2 Mg, edges with 2 Mn, and corners with 4 Mg and 8 Mn (Mn–S–Mn 132 to 133°). Through its 6 S, Mn2 shares edges with 4 Mg and 2 Mn, and corners with 8 Mn (Mn–S–Mn 132 to 133°).", "Another structure of this formula, one from the Materials Project in space group Imma, lies 35 meV per atom below the crystal. That structure has a formation energy of −1.092 eV per atom and 18.9 Å³ per atom, and is listed with 14 atoms in its primitive cell. On its own mesh of k-points, that structure's gap is 0.1 eV in r²SCAN (a full calculation may find another magnetic order, and a gap that differs by about 1 eV).", "The MnS in the mixture lies 45 meV per atom below its usual form, which is in space group Fm-3m (COD 9008675).", "In its magnetic order, a distortion shifts atoms by up to 0.01 Å, which is averaged out in the structure that is given.", "Without a U, the gap in r²SCAN of a compound with moments on an open d shell can be several times too narrow."]}, "run_times": {"relaxation_and_ground_state": ["The learned potential PET-OMat, first guess at the structure, which DFT may not use (7 atoms): 10 s on 4 vCPUs (AMD EPYC).", "r²SCAN single point, 13 runs (spin-polarised): from 11 s (7 atoms, 72 k-points) to 20 s (7 atoms, 240 k-points, light settings) on 4 vCPUs (AMD EPYC), summing to 3.3 min.", "r²SCAN single point, 14 runs (spin-polarised): from 5 s (14 atoms, 84 k-points, light settings) to 33 s (28 atoms, 60 k-points, light settings) on 16 vCPUs, summing to 3.2 min.", "r²SCAN relaxation, 7 runs (spin-polarised): from 15 s (7 atoms, 288 k-points, 2 steps) to 57 s (14 atoms, 80 k-points, 10 steps) on 16 vCPUs (AMD EPYC), summing to 3.5 min.", "r²SCAN relaxation (7 atoms, 72 k-points, spin-polarised, 6 steps): 26 s on 4 vCPUs (AMD EPYC).", "r²SCAN single point with band energies, 3 runs (14 atoms, 162 k-points, spin-polarised): from 26 s (bands at 60 k-points) to 45 s (bands at 260 k-points) on 16 vCPUs (AMD EPYC), summing to 1.7 min.", "Together these used 2.5 vCPU-hours."]}}